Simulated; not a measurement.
{"formula": "Mn2FeGe3", "space_group": "Cmmm", "property": "magnetic ground state among collinear orders", "method": {"name": "r²SCAN", "program": "dft", "known_error": "On metals of V to Ni other than oxides and halides in our tests, it told rightly whether a magnet has a net moment or is an antiferromagnet in 82 of 96, made strong magnets' net moments 14% too large on average, and gave moments to 13 of 22 that have no magnetic order."}, "notes": ["The moments are spins alone, and a site's is that within a sphere whose radius is about 0.4 of its atom's shortest bond.", "A label such as Ge1 counts that element's sites, in the structure's order.", "Moments that are too large can reverse the polarisation's sign, as they do in iron.", "r²SCAN puts the magnetic metals Cr, Fe and Co too low in energy beside many of their compounds, so one that has been made can seem unstable, most of all where that element is among its competing phases.", "In our tests r²SCAN made most magnetic metals' net moments too large, a few by over half. A weak moment can be several times too large, and even a large one may not be real."], "caution": "Some of these results are doubtful; see the notes after them.", "structure": {"cell": {"a": 5.057, "b": 8.614, "c": 4.094}, "sites": [["Mn", "4e", 0.25, 0.25, 0], ["Fe", "2a", 0, 0, 0], ["Ge", "2b", 0.5, 0, 0], ["Ge", "4j", 0, 0.1654, 0.5]], "relaxed_in": "r²SCAN", "starting_structure": "a calculated one from the Open Quantum Materials Database"}, "values": {"magnetic_order": "ferromagnetic", "kind_of_order_is_decided_in_this_method": true, "net_moment_μB_per_formula_unit": 6.16, "magnetisation_T": 0.81, "site_moments_μB": {"Mn": 2.44, "Fe": 1.88, "Ge1": -0.18, "Ge2": -0.1}, "spin_polarisation_at_fermi_level_percent": -6, "list_of_orders": [{"order": "parallel spins", "energy_meV_per_magnetic_atom": 0}, {"order": "spins opposed in none of the Fe–Mn pairs at 2.50 Å, none of the Mn–Mn pairs at 2.53 Å and all at 4.10 Å", "energy_meV_per_magnetic_atom": 9.5}, {"order": "spins opposed in 1/4 of the Fe–Mn pairs at 2.50 Å, half of the Mn–Mn pairs at 2.53 Å and all at 4.10 Å", "energy_meV_per_magnetic_atom": 55}, {"order": "spins opposed in all of the Fe–Mn pairs at 2.50 Å, none of the Mn–Mn pairs at 2.53 Å and all at 4.10 Å (2.4 μB on Fe)", "energy_meV_per_magnetic_atom": 219}, {"order": "Fe opposed to Mn (spins opposed in all of the Fe–Mn pairs at 2.50 Å, none of the Mn–Mn pairs at 2.53 Å and none at 4.10 Å)", "energy_meV_per_magnetic_atom": 291}]}, "ground_state": {"method": "r²SCAN", "program": "dft", "energy_above_hull_meV_per_atom": 54}, "notes_on_the_results": {"notes": ["By their coarse meshes of k-points, the list's energies can be several meV off.", "The polarisation is averaged over about 0.1 eV, and is negative since it favours the minority spin.", "This is the lowest state found from 16 collinear starts. The list's distances and energies, per Mn or Fe atom, are from rougher runs with fewer k-points, on the structure relaxed from parallel spins. With the two compared states relaxed and with the full k-points, the best other state lies 7.6 meV per Mn or Fe atom higher. The list leaves out further states, from +69 up."]}}